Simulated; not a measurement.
{"formula": "RhSbAs", "space_group": "P2_1/c", "property": "point defect", "of": {"defect": "Te on As's site"}, "method": {"name": "DD-RSH-CAM supercell at one k-point, with the atoms held where r²SCAN left them after a search in PBEsol, and corrected for its size", "program": "VASP 6.6.1, with our DFT code for the band gap and the permittivities, and pydefect 0.10.1 for the correction", "known_error": "Seventeen donors' levels were 0.19 eV from measured ones on average, but the six deeper than 0.1 eV were 0.4 off and the worst 1.7."}, "notes": ["Only the nearest neighbours are listed, so longer bonds may be left out."], "caution": "Some of these results are doubtful; see the notes after them.", "structure": {"cell": {"a": 6.384, "b": 6.352, "c": 6.433, "beta": 114.83}, "sites": [["Rh", "4e", 0.2152, 0.008, 0.2062], ["Sb", "4e", 0.3445, 0.6285, 0.134], ["As", "4e", 0.1524, 0.1368, 0.8252]], "relaxed_in": "r²SCAN", "starting_structure": "a calculated one from the Materials Project"}, "values": {"host_band_gap_eV": 0.37, "stable_charges": null, "transition_levels": null}, "ground_state": {"method": "r²SCAN", "program": "our DFT code", "energy_above_hull_meV_per_atom": 0, "magnetic_order": "none"}, "notes_on_the_results": {"notes": ["Those differ slightly, which adds to the error of any difference between the runs, and can by itself fail a check.", "Charges from +1 to −1 were calculated, in a supercell of 72 atoms whose images lie 11.7 Å apart. There, at one mean-value k-point, away from Γ, VASP relaxed ten defect structures with PBEsol, and then, with r²SCAN, the best at each charge that the defect held. A relaxation stops, often at its first step in the second functional, once it is predicted to gain under 4 meV more in the first or 8 meV in the second, and that gain is counted. One that runs out of steps may have up to 50 meV left. The size correction (after Kumagai and Oba) uses a static permittivity of 29 to 31 by axis, from our DFT code's perturbation theory with r²SCAN. That functional gives this crystal a direct gap of only 0.50 eV, so the permittivity is a rough one, from a coarse k-mesh that avoids the points of high symmetry.", "VASP then ran DD-RSH-CAM on three of the defect's structures and on the perfect cell, with the atoms held. Those are the states that were stable in r²SCAN or might become so, and the hybrid hasn't tested any other charge. The valence-band top is the perfect cell's highest level, moved by r²SCAN's step from its k-point to the true top, and the gap of 0.4 eV is DD-RSH-CAM's by our DFT code. These values leave out spin–orbit coupling, which narrows the ground state's gap by 0.03 eV. DD-RSH-CAM's share of exact exchange falls from 100% at short range to 4% at long range, which is the inverse of the crystal's electronic permittivity, and is half way between at 0.4 Å. Where a band edge is made of d levels whose shell isn't full, DD-RSH-CAM's gap can be far too wide: by 1 to 3 eV in the monoxides from MnO to NiO (Liu et al., 2020, J. Phys.: Condens. Matter 32, 015502). In our tests it is 0.7 eV too wide in TiO₂, whose shell is empty, and in LiCoO₂, whose cobalt has no moment, it is 6.5 eV where HSE06 gives 4.2.", "A charge of −1 isn't counted, since its last carriers may belong to the host, and stay near the defect only in so small a cell. But it may be a real state of the defect.", "As the Fermi level rises through the gap, the defect's charge seems to go from +1 to −1. (+1/−1) isn't settled, and came out 0.34 eV above the valence-band top and 0.03 eV below the conduction-band bottom. It takes more than one electron at once, but there the charge 0 lies 0.00 eV higher, so near that a negative U isn't shown.", "Counting from the valence-band top, the study from r²SCAN's energies, in HSE06's gap of 0.6 eV, has (+1/0) shallow, under 0.01 eV from the conduction-band bottom by a hydrogen-like model.", "At a charge of +1, it has 3 Rh at 2.55 Å and 1 Sb at 2.80 Å, where As had 3 Rh at 2.46 Å and 1 Sb at 2.67 Å. At a charge of −1, it has 3 Rh at 2.59 Å and 1 Sb at 2.81 Å, where As had 3 Rh at 2.46 Å and 1 Sb at 2.67 Å.", "At a charge of −1 the extra electrons spread widely from each of the search's usual starting structures that settled in PBEsol, whose conduction band lies too low. So four distorted starting structures were relaxed again at a k-point where that band lies 0.27 eV higher. None gave a settled structure with those electrons localised in the gap. A DX centre isn't ruled out.", "The remaining notes are on the crystal's structure and ground state.", "In r²SCAN, a gap as narrow as this crystal's is often half the real one, or less."]}, "run_times": {"this_property": ["Our DFT code, r²SCAN DFPT permittivity and Born charges with their ground state (12 atoms, 180 k-points, 810-point k-mesh for the density and further k-points of its own for the field's response): 2.5 min on 16 vCPUs (AMD EPYC).", "Our DFT code, RPA@r²SCAN dielectric matrix at one q-point with its ground state (12 atoms, 4 k-points, 988 empty bands, 150 eV screening cutoff): 38 s on 16 vCPUs (AMD EPYC).", "Our DFT code, DD-RSH-CAM single point (12 atoms, 72 k-points): 3.0 min on 16 vCPUs (AMD EPYC).", "Our DFT code, DD-RSH-CAM's screened stand-in single point with band energies (12 atoms, 72 k-points, bands at 8 k-points): 5.2 min on 16 vCPUs (AMD EPYC).", "Our DFT code, r²SCAN single point (12 atoms, 40 k-points): 6 s on 4 vCPUs (AMD EPYC 9R45).", "Our DFT code, HSE06 single point with band energies (12 atoms, 72 k-points, bands at 8 k-points): 3.7 min on 16 vCPUs (AMD EPYC).", "Our DFT code, r²SCAN single point with band energies (12 atoms, 90 k-points, bands at 4 k-points): 15 s on 4 vCPUs (AMD EPYC).", "Our DFT code, r²SCAN DFPT permittivity and Born charges with their ground state (12 atoms, 36 k-points): 2.7 min on 16 vCPUs (AMD EPYC).", "Our DFT code, r²SCAN DFPT Γ-point phonons with their ground state (12 atoms, 36 k-points): 12 min on 16 vCPUs (AMD EPYC).", "pydefect, finite-size charge corrections, 12 runs: 2 to 4 s each on 4 vCPUs, summing to 28 s.", "Its runs, timed or not, include those on the perfect crystal, and the semilocal search for the defect's structures."]}}